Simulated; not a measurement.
{"formula": "VFe4Au", "space_group": "F-43m", "property": "magnetic ground state among collinear orders", "method": {"name": "r²SCAN", "program": "dft", "known_error": "On metals of V to Ni other than oxides and halides in our tests, it told rightly whether a magnet has a net moment or is an antiferromagnet in 82 of 96, made strong magnets' net moments 14% too large on average, and gave moments to 13 of 22 that have no magnetic order. Its competing phases and elements may have used any of our builds. Put on one zero, their energies agreed within 0.13 meV per atom in nine of ten, but about one magnetic run in fifty ended in another state."}, "notes": ["The moments are spins alone, and a site's is that within a sphere whose radius is about 0.4 of its atom's shortest bond.", "The values with spin–orbit coupling rest on a further run, with no atom moved and the spins started along c. All the others leave it out.", "Moments that are too large can reverse the polarisation's sign, as they do in iron.", "r²SCAN puts the magnetic metals Cr, Fe and Co too low in energy beside many of their compounds, so one that has been made can seem unstable, most of all where that element is among its competing phases.", "In our tests r²SCAN made most magnetic metals' net moments too large, a few by over half. A weak moment can be several times too large, and even a large one may not be real."], "caution": "Some of these results are doubtful; see the notes after them.", "values": {"magnetic_order": "ferrimagnetic", "kind_of_order_is_decided_in_this_method": true, "net_moment_μB_per_formula_unit": 7.63, "magnetisation_T": 1.12, "site_moments_μB": {"V": -2.41, "Fe": 2.67, "Au": 0.07}, "spin_polarisation_at_fermi_level_percent": -65, "with_spin_orbit": {"sizes_of_spin_moments_μB": {"V": 2.36, "Fe": 2.73}, "net_spin_moment_μB_per_formula_unit": 8.03}, "without_it_on_the_same_k_points": {"sizes_of_spin_moments_μB": {"V": 2.36, "Fe": 2.73}, "net_spin_moment_μB_per_formula_unit": 8.04}, "list_of_orders": [{"order": "the ground state's order (spins opposed in none of the Fe–Fe pairs at 2.39 Å, none at 2.43 Å and all of the Fe–V pairs at 2.82 Å)", "energy_meV_per_magnetic_atom": 0}, {"order": "spins opposed in none of the Fe–Fe pairs at 2.39 Å, half at 2.43 Å and 3/4 of the Fe–V pairs at 2.82 Å (1.9 μB on V)", "energy_meV_per_magnetic_atom": 167}, {"order": "spins opposed in none of the Fe–Fe pairs at 2.39 Å, 2/3 at 2.43 Å and half of the Fe–V pairs at 2.82 Å (1.7 μB on V)", "energy_meV_per_magnetic_atom": 250}]}, "structure": {"cell": {"a": 6.817}, "sites": [["V", "4a", 0, 0, 0], ["Fe", "16e", 0.6259, 0.6259, 0.6259], ["Au", "4c", 0.25, 0.25, 0.25]], "relaxed_in": "r²SCAN", "starting_structure": "a calculated one from the Alexandria database"}, "ground_state": {"method": "r²SCAN", "program": "dft", "energy_above_hull_meV_per_atom": 79}, "notes_on_the_results": {"notes": ["By their coarse meshes of k-points, the list's energies can be several meV off.", "The polarisation is averaged over about 0.1 eV, and is negative since it favours the minority spin.", "Spins are parallel out to 2.43 Å, and opposed in all of the Fe–V pairs at 2.82 Å.", "This is the lowest state found from 12 collinear starts. The list's distances and energies, per V or Fe atom, are from rougher runs with fewer k-points, on the structure relaxed from parallel spins. Some spins of a parallel start turned over by themselves, so there is no relaxed parallel state to compare with. The list leaves out further states, from +269 up."]}}